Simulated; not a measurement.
{"formula": "KAl2Br7", "space_group": "P2_1/c", "property": "phonon spectrum", "method": {"name": "harmonic phonons by finite displacements in r²SCAN+rVV10", "program": "The DFT code for the forces and phonopy 4.13 for the interpolation, with our own scripts for the force constants and sums", "known_error": "In our tests of r²SCAN on insulators without moments, the highest optical frequency at Γ, without any longitudinal shift, was typically 1.3% from the measured one (91 crystals) and the entropy at 298 K 1.2% (62), with nine in ten within about 6 and 4%, but one soft polar mode was 30% too low."}, "notes": ["The force constants are from frozen waves at 8 distinct wavevectors, on a superlattice that is at least 20 Å across.", "The LO–TO splitting is from Born charges and ε∞ found by perturbation theory with r²SCAN.", "The sums over the modes are given whether or not the crystal survives to each temperature, and leave out anharmonicity and thermal expansion.", "An instability between the calculated wavevectors could be missed, as could a weak one to a uniform strain.", "The Debye temperature is that of a Debye spectrum with the same mean frequency, and can lie far from the usual one, which rests on the sound waves.", "The dispersion's lines are in the reciprocal axes of the conventional cell, and run from Γ up to the wave that doubles the primitive cell. A point with * is interpolated, which is least sure for the lowest branches, and can make a real mode imaginary. At ζ = 0 the longitudinal modes have their shift for that direction. Only the lowest and the highest modes are listed, and … stands for the rest.", "Wavevectors q are in the reciprocal axes of the conventional cell.", "The remaining notes are on the crystal's structure and ground state.", "The gap of a halide in r²SCAN+rVV10 is typically 25 to 35% too narrow, by our tests."], "structure": {"cell": {"a": 10.467, "b": 10.592, "c": 14.295, "beta": 123.27}, "sites": [["K", "4e", 0.1076, 0.1097, 0.3768], ["Al", "4e", 0.172, 0.7135, 0.4562], ["Al", "4e", 0.3951, 0.2083, 0.7938], ["Br", "4e", 0.0337, 0.0811, 0.1225], ["Br", "4e", 0.158, 0.6267, 0.0588], ["Br", "4e", 0.2138, 0.7114, 0.8257], ["Br", "4e", 0.2054, 0.0992, 0.7937], ["Br", "4e", 0.3764, 0.2194, 0.6276], ["Br", "4e", 0.38, 0.5769, 0.5873], ["Br", "4e", 0.4371, 0.1023, 0.3812]], "relaxed_in": "r²SCAN+rVV10", "starting_structure": "a measured one from the Crystallography Open Database"}, "values": {"has_imaginary_modes": false, "highest_frequency_cm-1": 459, "optical_frequencies_at_gamma_cm-1": [18, 21, 22, 22, 25, 27, 29, 30, 31, 33, 33, 33, 35, 35, 39, 41, 41, 42, 43, 44, 46, 47, 48, 49, 50, 53, 53, 53, 54, 54, 55, 59, 59, 60, 64, 64, 68, 68, 68, 68, 70, 70, 73, 73, 74, 74, 76, 76, 77, 78, 83, 83, 83, 89, 92, 92, 93, 94, 97, 97, 98, 98, 99, 101, 103, 104, 105, 105, 111, 111, 112, 113, 114, 116, 117, 117, 119, 123, 124, 125, 128, 128, 129, 130, 131, 199, 200, 201, 201, 208, 208, 208, 208, 285, 286, 297, 297, 352, 353, 355, 357, 417, 418, 419, 422, 423, 424, 427, 431, 433, 434, 436, 439, 441, 443, 443, 459], "frequencies_at_zone_boundary_cm-1": {"q = (0, 0, 1/2)": [13, 13, 17, 17, 25, 25, 26, 26, 29, 29, 32, 32, 33, 33, 35, 35, 38, 38, 38, 38, 41, 41, 43, 43, 46, 46, 49, 49, 51, 51, 52, 52, 57, 57, 62, 62, 64, 64, 64, 64, 66, 66, 68, 68, 71, 71, 73, 73, 73, 73, 75, 75, 79, 79, 83, 83, 91, 91, 94, 94, 97, 97, 98, 98, 101, 101, 103, 103, 105, 105, 109, 109, 111, 111, 115, 115, 115, 115, 118, 118, 125, 125, 128, 128, 129, 129, 133, 133, 199, 199, 201, 201, 208, 208, 209, 209, 290, 290, 301, 301, 354, 354, 355, 355, 419, 419, 421, 421, 426, 426, 429, 429, 433, 433, 439, 439, 442, 442, 455, 455], "q = (0, 1/2, 0)": [14, 14, 17, 17, 19, 19, 25, 25, 28, 28, 30, 30, 34, 34, 37, 37, 39, 39, 40, 40, 41, 41, 44, 44, 45, 45, 49, 49, 50, 50, 54, 54, 56, 56, 60, 60, 64, 64, 66, 66, 67, 67, 72, 72, 73, 73, 74, 74, 77, 77, 77, 77, 78, 78, 83, 83, 90, 90, 93, 93, 96, 96, 99, 99, 100, 100, 101, 101, 104, 104, 108, 108, 112, 112, 113, 113, 116, 116, 118, 118, 124, 124, 127, 127, 128, 128, 130, 130, 199, 199, 201, 201, 208, 208, 208, 208, 285, 285, 297, 297, 354, 354, 356, 356, 416, 416, 420, 420, 424, 424, 431, 431, 435, 435, 438, 438, 443, 443, 456, 456], "q = (1/2, 0, 1/2)": [15, 15, 16, 16, 22, 22, 29, 29, 32, 32, 34, 34, 35, 35, 38, 38, 38, 38, 40, 40, 41, 41, 43, 43, 44, 44, 48, 48, 50, 50, 53, 53, 55, 55, 58, 58, 62, 62, 66, 66, 67, 67, 69, 69, 70, 70, 72, 72, 74, 74, 76, 76, 79, 79, 85, 85, 89, 89, 94, 94, 95, 95, 98, 98, 100, 100, 102, 102, 107, 107, 108, 108, 112, 112, 113, 113, 116, 116, 119, 119, 123, 123, 126, 126, 129, 129, 133, 133, 200, 200, 201, 201, 208, 208, 208, 208, 288, 288, 298, 298, 352, 352, 356, 356, 416, 416, 420, 420, 426, 426, 430, 430, 436, 436, 439, 439, 442, 442, 456, 456], "q = (0, 1/2, 1/2)": [17, 17, 22, 22, 22, 22, 26, 26, 29, 29, 30, 30, 33, 33, 34, 34, 40, 40, 41, 41, 42, 42, 44, 44, 44, 44, 46, 46, 50, 50, 51, 51, 59, 59, 61, 61, 65, 65, 65, 65, 66, 66, 71, 71, 71, 71, 73, 73, 74, 74, 74, 74, 78, 78, 83, 83, 92, 92, 92, 92, 96, 96, 98, 98, 102, 102, 103, 103, 105, 105, 107, 107, 112, 112, 112, 112, 116, 116, 118, 118, 126, 126, 128, 128, 130, 130, 130, 130, 200, 200, 201, 201, 208, 208, 208, 208, 292, 292, 294, 294, 354, 354, 356, 356, 416, 416, 421, 421, 426, 426, 429, 429, 435, 435, 439, 439, 444, 444, 454, 454], "q = (1/2, 1/2, 1/2)": [17, 17, 20, 20, 27, 27, 28, 28, 33, 33, 34, 34, 35, 35, 38, 38, 38, 38, 39, 39, 41, 41, 42, 42, 44, 44, 45, 45, 49, 49, 51, 51, 56, 56, 58, 58, 64, 64, 65, 65, 68, 68, 68, 68, 70, 70, 74, 74, 75, 75, 76, 76, 81, 81, 83, 83, 90, 90, 94, 94, 96, 96, 98, 98, 101, 101, 101, 101, 104, 104, 109, 109, 113, 113, 113, 113, 116, 116, 117, 117, 124, 124, 126, 126, 130, 130, 131, 131, 200, 200, 201, 201, 208, 208, 208, 208, 290, 290, 294, 294, 352, 352, 357, 357, 417, 417, 420, 420, 426, 426, 427, 427, 434, 434, 438, 438, 445, 445, 454, 454], "q = (1/2, 0, 0)": [18, 20, 21, 22, 25, 27, 27, 27, 27, 30, 32, 33, 33, 35, 35, 37, 38, 40, 40, 41, 41, 42, 43, 44, 44, 45, 48, 49, 49, 50, 52, 55, 55, 56, 58, 58, 61, 62, 62, 65, 66, 68, 68, 69, 70, 70, 71, 72, 73, 73, 74, 78, 78, 78, 80, 88, 88, 93, 95, 95, 96, 96, 98, 99, 100, 101, 102, 104, 105, 108, 109, 109, 111, 111, 112, 113, 113, 115, 117, 121, 124, 125, 126, 127, 128, 131, 132, 136, 199, 200, 200, 201, 207, 208, 208, 209, 284, 284, 294, 318, 352, 353, 356, 357, 417, 417, 421, 422, 424, 425, 425, 432, 434, 435, 436, 437, 445, 448, 448, 459], "q = (1/2, 1/2, 0)": [19, 19, 25, 25, 27, 27, 28, 28, 29, 29, 32, 32, 34, 34, 36, 36, 39, 39, 40, 40, 42, 42, 43, 43, 45, 45, 48, 48, 50, 50, 53, 53, 55, 55, 58, 58, 62, 62, 63, 63, 67, 67, 69, 69, 70, 70, 72, 72, 74, 74, 77, 77, 78, 78, 83, 83, 91, 91, 95, 95, 96, 96, 99, 99, 101, 101, 104, 104, 105, 105, 109, 109, 111, 111, 112, 112, 113, 113, 119, 119, 124, 124, 127, 127, 131, 131, 132, 132, 200, 200, 201, 201, 208, 208, 208, 208, 284, 284, 302, 302, 352, 352, 358, 358, 417, 417, 420, 420, 425, 425, 431, 431, 433, 433, 436, 436, 441, 441, 456, 456]}, "dispersion_cm-1": {"(ζ, 0, 0)": {"ζ = 0": [0, 0, 0, 18, 21, 22, 22, 25, 27, 29, 30, 31, 33, 33, 33, 35, 36, "…", 436, 439, 441, 443, 443, 459], "ζ = 1/4*": [10, 12, 20, 21, 22, 24, 27, 27, 28, 29, 32, 33, 34, 34, 35, "…", 442, 443, 444, 446, 458], "ζ = 1/2": [18, 20, 21, 23, 25, 27, 27, 27, 27, 31, 32, 33, 33, 35, 35, 37, "…", 437, 445, 448, 448, 459]}, "(0, ζ, 0)": {"ζ = 0": [0, 0, 0, 18, 21, 22, 22, 25, 27, 29, 31, 31, 33, 33, 33, 35, 35, "…", 439, 441, 443, 454, 459], "ζ = 1/4*": [8, 10, 16, 17, 19, 21, 22, 25, 27, 28, 29, 31, 32, 33, 36, 36, "…", 440, 442, 443, 455, 458], "ζ = 1/2": [14, 14, 17, 17, 19, 19, 25, 25, 28, 28, 30, 30, 34, 34, 37, 37, 39, 39, 40, 40, 41, 41, 44, 44, 45, 45, 49, 49, 50, 50, "…", 431, 431, 435, 435, 438, 438, 443, 443, 456, 456]}, "(0, 0, ζ)": {"ζ = 0": [0, 0, 0, 18, 21, 22, 22, 25, 27, 29, 30, 31, 33, 33, 33, 35, 35, "…", 435, 439, 443, 443, 451, 459], "ζ = 1/4*": [8, 8, 17, 18, 21, 23, 24, 24, 26, 30, 31, 31, 33, 33, 34, "…", 440, 442, 443, 452, 458], "ζ = 1/2": [13, 13, 17, 17, 25, 25, 26, 26, 29, 29, 32, 32, 33, 33, 35, 35, 38, 38, 38, 38, 41, 41, 43, 43, 46, 46, 49, 49, 51, 51, "…", 429, 429, 433, 433, 439, 439, 442, 442, 455, 455]}}, "density_of_states": {"bin_width_cm-1": 25, "percent_of_modes": [5, 19, 17, 12, 14, 5, 0, 2, 5, 0, 0, 3, 1, 0, 3, 0, 4, 7, 2]}, "mean_frequency_cm-1": 146, "mean_frequency_by_element_cm-1": {"K": 88, "Al": 339, "Br": 99}, "debye_temperature_of_the_mean_frequency_K": 280, "widest_gap_cm-1": 75, "branch_groups": [{"branches": 88, "range_cm-1": [0, 136], "kinetic_energy_percent": {"Br": 81, "K": 14}}, {"branches": 8, "range_cm-1": [199, 209], "kinetic_energy_percent": {"Br": 97}}, {"branches": 4, "range_cm-1": [284, 320], "kinetic_energy_percent": {"Al": 72, "Br": 28}}, {"branches": 4, "range_cm-1": [351, 358], "kinetic_energy_percent": {"Al": 83, "Br": 17}}, {"branches": 16, "range_cm-1": [415, 459], "kinetic_energy_percent": {"Al": 83, "Br": 17}}], "zero_point_energy_meV_per_atom": 27.1, "vibrational_free_energy_meV_per_atom": {"50 K": 25, "100 K": 16, "200 K": -14, "298 K": -55, "600 K": -223, "1000 K": -505}, "vibrational_entropy_J_per_K_mol_atoms": {"50 K": 10.7, "100 K": 21.5, "200 K": 35.4, "298 K": 44.4, "600 K": 61.2, "1000 K": 73.8}, "isochoric_heat_capacity_J_per_K_mol_atoms": {"50 K": 12.9, "100 K": 17.9, "200 K": 21.8, "298 K": 23.3, "600 K": 24.5, "1000 K": 24.8}, "isochoric_specific_heat_at_298_K_J_per_g_K": 0.357, "mean_on_site_force_constant_N_per_m": {"K": 20, "Al": 211, "Br": 81}, "rms_displacement_along_one_axis_at_298_K_Å": {"K": 0.238, "Al": 0.173, "Br": 0.212}, "rms_displacement_along_one_axis_at_0_K_Å": {"K": 0.079, "Al": 0.058, "Br": 0.061}, "rms_displacement_by_axis_at_298_K_Å": {"K": {"a": 0.215, "b": 0.293, "c": 0.194}, "Al": {"a": 0.174, "b": 0.177, "c": 0.177}, "Br": {"a": 0.215, "b": 0.21, "c": 0.219}}}, "ground_state": {"method": "r²SCAN+rVV10", "program": "dft", "energy_above_hull_meV_per_atom": 11, "magnetic_order": "none"}, "notes_on_the_results": {"notes": ["The optical frequencies at Γ are without the shift of the longitudinal modes, which takes none above the highest.", "The zone's boundary is listed only where a wave doubles the cell. The softest mode there has 87% of its kinetic energy on Br. Br moves furthest."]}, "run_times": {"this_property": ["r²SCAN+rVV10 single point, 271 runs: from 14 s (40 atoms, 16 k-points) to 2.2 min (80 atoms, 8 k-points) on 16 vCPUs, summing to 4.2 h.", "r²SCAN DFPT permittivity and Born charges with their ground state (40 atoms, 12 k-points, further k-points of its own for the field's response): 84 s on 16 vCPUs (Intel Xeon).", "phonopy, phonon spectrum and thermal properties from given force constants (40 atoms): 8 s on 4 vCPUs (AMD EPYC).", "phonopy, phonon density of states from given force constants (40 atoms): 3 s on 4 vCPUs (AMD EPYC).", "phonopy, phonon dispersion from given force constants (40 atoms): 2 s on 4 vCPUs (AMD EPYC).", "Together these used 68 vCPU-hours."]}}